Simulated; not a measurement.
{"formula": "C19H15BrO3", "space_group": "P-1", "property": "electric field gradients and quadrupole couplings", "method": {"name": "r²SCAN+rVV10", "program": "dft", "known_error": "In our tests on 74 crystals, 83 quadrupole couplings of various elements lay typically 10% from the measured ones, and within 25% four times in five, though small ones can be far off."}, "notes": ["The gradients are for atoms at rest. Vzz is the tensor's principal value of largest size. A coupling is the size of eQVzz/h, for the isotope's tabulated quadrupole moment Q (Stone, IAEA, INDC(NDS)-0833, 2021). A site's number counts its element's sites in the structure's order.", "Our tests had no ²H. Where water or a CH₃, NH₃ or NH₄ group turns, a measured coupling is an average, and can be far smaller.", "The remaining notes are on the crystal's structure and ground state.", "In a crystal of molecules, the gap in r²SCAN+rVV10 was typically 35 to 45% narrower than by G₀W₀ in our tests."], "caution": "Some of these results are doubtful; see the notes after them.", "structure": {"cell": {"a": 7.273, "b": 9.948, "c": 10.999, "alpha": 97.71, "beta": 95.3, "gamma": 106.49}, "sites": [["C", "2i", 0.0044, 0.2379, 0.247], ["C", "2i", 0.0248, 0.746, 0.2084], ["C", "2i", 0.0517, 0.852, 0.3034], ["C", "2i", 0.1187, 0.2725, 0.9016], ["C", "2i", 0.1244, 0.6333, 0.2065], ["C", "2i", 0.145, 0.2415, 0.3374], ["C", "2i", 0.1966, 0.8443, 0.7463], ["C", "2i", 0.2619, 0.5128, 0.6124], ["C", "2i", 0.3071, 0.07, 0.0757], ["C", "2i", 0.3283, 0.7377, 0.9198], ["C", "2i", 0.3239, 0.6167, 0.5403], ["C", "2i", 0.3484, 0.3192, 0.3496], ["C", "2i", 0.338, 0.1678, 0.9953], ["C", "2i", 0.3546, 0.8361, 0.8383], ["C", "2i", 0.3909, 0.4951, 0.706], ["C", "2i", 0.4182, 0.4214, 0.2749], ["C", "2i", 0.4608, 0.0691, 0.1591], ["C", "2i", 0.4821, 0.7347, 1.0027], ["C", "2i", 0.4838, 0.3008, 0.441], ["H", "2i", 0.029, 0.0716, 0.6969], ["H", "2i", 0.0366, 0.2925, 0.1692], ["H", "2i", 0.032, 0.5374, 0.2335], ["H", "2i", 0.0995, 0.1811, 0.4103], ["H", "2i", 0.1132, 0.4449, 0.5946], ["H", "2i", 0.1545, 0.8634, 0.3851], ["H", "2i", 0.1541, 0.6002, 0.1138], ["H", "2i", 0.1639, -0.0036, 0.0722], ["H", "2i", 0.1887, 0.6604, 0.9183], ["H", "2i", 0.2239, 0.6336, 0.4691], ["H", "2i", 0.2592, 0.6708, 0.2703], ["H", "2i", 0.3192, 0.4351, 0.2012], ["H", "2i", 0.3424, 0.415, 0.7632], ["H", "2i", 0.4412, -0.0056, 0.2235], ["H", "2i", 0.4629, 0.6575, 0.0648], ["O", "2i", 0.1719, 0.3775, 0.9812], ["O", "2i", 0.1845, 0.1577, 0.9058], ["O", "2i", 0.2348, 0.9197, 0.6664], ["Br", "2i", 0.4087, 0.1588, 0.5411]], "relaxed_in": "r²SCAN+rVV10", "starting_structure": "a measured one from the Crystallography Open Database"}, "values": {"sites": {"C1": {"Vzz_1e21_V_per_m2": 2.36, "asymmetry": 0.42}, "C2": {"Vzz_1e21_V_per_m2": -2.24, "asymmetry": 0.96}, "C3": {"Vzz_1e21_V_per_m2": 4.2, "asymmetry": 0.12}, "C4": {"Vzz_1e21_V_per_m2": -3.89, "asymmetry": 0.66}, "C5": {"Vzz_1e21_V_per_m2": 0.93, "asymmetry": 0.61}, "C6": {"Vzz_1e21_V_per_m2": 4.15, "asymmetry": 0.33}, "C7": {"Vzz_1e21_V_per_m2": 4.48, "asymmetry": 0.17}, "C8": {"Vzz_1e21_V_per_m2": 2.99, "asymmetry": 0.18}, "C9": {"Vzz_1e21_V_per_m2": 2.52, "asymmetry": 0.26}, "C10": {"Vzz_1e21_V_per_m2": 3.15, "asymmetry": 0.03}, "C11": {"Vzz_1e21_V_per_m2": 2.46, "asymmetry": 0.23}, "C12": {"Vzz_1e21_V_per_m2": 2.19, "asymmetry": 0.25}, "C13": {"Vzz_1e21_V_per_m2": -3.95, "asymmetry": 0.51}, "C14": {"Vzz_1e21_V_per_m2": 2.32, "asymmetry": 0.31}, "C15": {"Vzz_1e21_V_per_m2": 2.81, "asymmetry": 0.15}, "C16": {"Vzz_1e21_V_per_m2": 3.05, "asymmetry": 0.21}, "C17": {"Vzz_1e21_V_per_m2": 3.51, "asymmetry": 0.07}, "C18": {"Vzz_1e21_V_per_m2": 2.31, "asymmetry": 0.22}, "C19": {"Vzz_1e21_V_per_m2": -3.32, "asymmetry": 0.45}, "H1": {"Vzz_1e21_V_per_m2": 2.78, "asymmetry": 0.03, "isotope": "2H", "quadrupole_coupling_size_MHz": 0.192, "highest_NQR_line_MHz": 0.145}, "H2": {"Vzz_1e21_V_per_m2": 2.85, "asymmetry": 0.07, "isotope": "2H", "quadrupole_coupling_size_MHz": 0.197, "highest_NQR_line_MHz": 0.151}, "H3": {"Vzz_1e21_V_per_m2": 2.76, "asymmetry": 0.03, "isotope": "2H", "quadrupole_coupling_size_MHz": 0.19, "highest_NQR_line_MHz": 0.144}, "H4": {"Vzz_1e21_V_per_m2": 2.74, "asymmetry": 0.03, "isotope": "2H", "quadrupole_coupling_size_MHz": 0.189, "highest_NQR_line_MHz": 0.143}, "H5": {"Vzz_1e21_V_per_m2": 2.92, "asymmetry": 0.06, "isotope": "2H", "quadrupole_coupling_size_MHz": 0.202, "highest_NQR_line_MHz": 0.154}, "H6": {"Vzz_1e21_V_per_m2": 2.81, "asymmetry": 0.02, "isotope": "2H", "quadrupole_coupling_size_MHz": 0.194, "highest_NQR_line_MHz": 0.147}, "H7": {"Vzz_1e21_V_per_m2": 2.8, "asymmetry": 0.04, "isotope": "2H", "quadrupole_coupling_size_MHz": 0.194, "highest_NQR_line_MHz": 0.147}, "H8": {"Vzz_1e21_V_per_m2": 2.88, "asymmetry": 0.07, "isotope": "2H", "quadrupole_coupling_size_MHz": 0.199, "highest_NQR_line_MHz": 0.153}, "H9": {"Vzz_1e21_V_per_m2": 2.86, "asymmetry": 0.07, "isotope": "2H", "quadrupole_coupling_size_MHz": 0.197, "highest_NQR_line_MHz": 0.151}, "H10": {"Vzz_1e21_V_per_m2": 2.94, "asymmetry": 0.08, "isotope": "2H", "quadrupole_coupling_size_MHz": 0.203, "highest_NQR_line_MHz": 0.156}, "H11": {"Vzz_1e21_V_per_m2": 2.77, "asymmetry": 0.03, "isotope": "2H", "quadrupole_coupling_size_MHz": 0.192, "highest_NQR_line_MHz": 0.145}, "H12": {"Vzz_1e21_V_per_m2": 2.84, "asymmetry": 0.08, "isotope": "2H", "quadrupole_coupling_size_MHz": 0.196, "highest_NQR_line_MHz": 0.151}, "H13": {"Vzz_1e21_V_per_m2": 2.97, "asymmetry": 0.07, "isotope": "2H", "quadrupole_coupling_size_MHz": 0.205, "highest_NQR_line_MHz": 0.157}, "H14": {"Vzz_1e21_V_per_m2": 2.85, "asymmetry": 0.03, "isotope": "2H", "quadrupole_coupling_size_MHz": 0.197, "highest_NQR_line_MHz": 0.149}, "H15": {"Vzz_1e21_V_per_m2": 2.9, "asymmetry": 0.08, "isotope": "2H", "quadrupole_coupling_size_MHz": 0.201, "highest_NQR_line_MHz": 0.155}, "O1": {"Vzz_1e21_V_per_m2": -15.2, "asymmetry": 0.07, "isotope": "17O", "quadrupole_coupling_size_MHz": 9.42, "highest_NQR_line_MHz": 2.82}, "O2": {"Vzz_1e21_V_per_m2": 16.3, "asymmetry": 0.43, "isotope": "17O", "quadrupole_coupling_size_MHz": 10.1, "highest_NQR_line_MHz": 2.92}, "O3": {"Vzz_1e21_V_per_m2": -17.0, "asymmetry": 0.11, "isotope": "17O", "quadrupole_coupling_size_MHz": 10.5, "highest_NQR_line_MHz": 3.14}, "Br": {"Vzz_1e21_V_per_m2": 75.0, "asymmetry": 0.1, "Vzz_axis": "towards a neighbouring C", "isotope": "79Br", "quadrupole_coupling_size_MHz": 560, "highest_NQR_line_MHz": 280}}}, "ground_state": {"method": "r²SCAN+rVV10", "program": "dft", "energy_above_hull_meV_per_atom": 236, "magnetic_order": "none"}, "notes_on_the_results": {"notes": ["By Löwdin's projections, Br's p orbital along the axis of Vzz holds 1.18 electrons, and the two across it 1.93 each on average. These counts move charge from anions to cations, so they compare only between sites with like neighbours, and to about 0.03 electron. In our tests such counts followed large changes of a gradient, but not always those of about 10%.", "Where the asymmetry is near 1, Vzz's sign and axis say little.", "The remaining notes are on the crystal's structure and ground state.", "Its volume ends 9% smaller than in the measured structure from which it began. The calculation leaves out thermal and zero-point expansion."]}, "run_times": {"this_property": ["r²SCAN+rVV10 single point with electric field gradients (76 atoms, 60 k-points): 19 s on 16 vCPUs (AMD EPYC).", "r²SCAN+rVV10 single point (76 atoms, 60 k-points): 80 s on 16 vCPUs (Intel Xeon).", "Together these used 26 vCPU-minutes."]}}